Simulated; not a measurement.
{"formula": "Na2YScS4", "space_group": "P2/m", "property": "electric field gradients and quadrupole couplings", "method": {"name": "r²SCAN", "program": "dft", "known_error": "In our tests on 74 crystals, 83 quadrupole couplings of various elements lay typically 10% from the measured ones, and within 25% four times in five, though small ones can be far off."}, "notes": ["The gradients are for atoms at rest. Vzz is the tensor's principal value of largest size. A coupling is the size of eQVzz/h, for the isotope's tabulated quadrupole moment Q (Stone, IAEA, INDC(NDS)-0833, 2021). A site's number counts its element's sites in the structure's order.", "The remaining notes are on the crystal's structure and ground state.", "The gap in r²SCAN is typically 20 to 30% too narrow, by our tests."], "structure": {"cell": {"a": 6.706, "b": 3.871, "c": 6.964, "beta": 108.71}, "sites": [["Na", "1a", 0, 0, 0], ["Na", "1e", 0.5, 0.5, 0], ["Y", "1f", 0, 0.5, 0.5], ["Sc", "1g", 0.5, 0, 0.5], ["S", "2m", 0.2534, 0, 0.7256], ["S", "2n", 0.2708, 0.5, 0.2802]], "relaxed_in": "r²SCAN", "starting_structure": "a calculated one from the Alexandria database"}, "values": {"sites": {"Na1": {"Vzz_1e21_V_per_m2": -0.187, "asymmetry": 0.25, "Vzz_axis": "at 45° to its shortest bond (to S)", "isotope": "23Na", "quadrupole_coupling_size_MHz": 0.471, "highest_NQR_line_MHz": 0.238}, "Na2": {"Vzz_1e21_V_per_m2": -0.28, "asymmetry": 0.35, "Vzz_axis": "at 44° to its shortest bond (to S)", "isotope": "23Na", "quadrupole_coupling_size_MHz": 0.704, "highest_NQR_line_MHz": 0.359}, "Y": {"Vzz_1e21_V_per_m2": 1.83, "asymmetry": 0.57}, "Sc": {"Vzz_1e21_V_per_m2": 0.54, "asymmetry": 0.19, "isotope": "45Sc", "quadrupole_coupling_size_MHz": 2.88, "highest_NQR_line_MHz": 0.616}, "S1": {"Vzz_1e21_V_per_m2": 1.84, "asymmetry": 0.37, "isotope": "33S", "quadrupole_coupling_size_MHz": 3.09, "highest_NQR_line_MHz": 1.58}, "S2": {"Vzz_1e21_V_per_m2": -1.93, "asymmetry": 0.46, "isotope": "33S", "quadrupole_coupling_size_MHz": 3.23, "highest_NQR_line_MHz": 1.67}}}, "ground_state": {"method": "r²SCAN", "program": "dft", "energy_above_hull_meV_per_atom": 13, "magnetic_order": "none"}, "run_times": {"this_property": ["r²SCAN single point with electric field gradients (8 atoms, 240 k-points): 18 s on 4 vCPUs (Intel Xeon)."]}}